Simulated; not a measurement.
{"formula": "V12NiGe3", "space_group": "Pmmm", "property": "electric field gradients and quadrupole couplings", "method": {"name": "r²SCAN", "program": "our DFT code", "known_error": "In our tests on 74 crystals, none a known magnet or with a U, 83 quadrupole couplings lay typically 10% from the measured ones, but small ones can be far off, and in four salts with nearly degenerate d orbitals Fe's Mössbauer splittings were mostly 1.6 to 3 times too large."}, "notes": ["The gradients are for atoms at rest. Vzz is the tensor's principal value of largest size. A coupling is the size of eQVzz/h, for the isotope's tabulated quadrupole moment Q (Stone, IAEA, INDC(NDS)-0833, 2021). A site's number counts its element's sites in the structure's order.", "The gradient at Ni is less sure than the known error says. In our repeats of gradients over 0.3 × 10²¹ V/m² that passed our other checks, our DFT code's and VASP's sizes differed by over a quarter at 17 of 48 sites of Ni and 12 of 44 of Ir, against 4% of all others.", "The gradients are those of the magnetic state, whose order, uneven filling of the orbitals or slight distortion can give a site a gradient or an asymmetry that the structure's symmetry forbids. Where it makes a site's atoms differ, the largest is given. An NQR line leaves out the hyperfine field of that order, which would split it."], "caution": "Some of these results are doubtful; see the notes after them.", "structure": {"cell": {"a": 4.715, "b": 4.718, "c": 9.426}, "sites": [["V", "2m", 0, 0.2557, 0], ["V", "2n", 0, 0.247, 0.5], ["V", "2s", 0.5, 0, 0.1171], ["V", "2s", 0.5, 0, 0.3693], ["V", "4x", 0.2514, 0.5, 0.2467], ["Ni", "1f", 0.5, 0.5, 0], ["Ge", "1h", 0.5, 0.5, 0.5], ["Ge", "2q", 0, 0, 0.2507]], "relaxed_in": "r²SCAN", "starting_structure": "a guess, made by putting other elements into another crystal's structure, and relaxing or resizing it with learned potentials"}, "values": {"sites": {"V1": {"Vzz_1e21_V_per_m2": -1.85, "asymmetry": 0.07, "Vzz_axis": "along a", "isotope": "51V", "quadrupole_coupling_size_MHz": 2.33, "highest_NQR_line_MHz": 0.498}, "V2": {"Vzz_1e21_V_per_m2": 1.34, "asymmetry": 0.02, "Vzz_axis": "along b (towards a neighbouring V)", "isotope": "51V", "quadrupole_coupling_size_MHz": 1.68, "highest_NQR_line_MHz": 0.361}, "V3": {"Vzz_1e21_V_per_m2": 4.74, "asymmetry": 0.44, "Vzz_axis": "along c (towards a neighbouring V)", "isotope": "51V", "quadrupole_coupling_size_MHz": 5.96, "highest_NQR_line_MHz": 1.25}, "V4": {"Vzz_1e21_V_per_m2": -0.38, "asymmetry": 0.36, "Vzz_axis": "along b", "isotope": "51V", "quadrupole_coupling_size_MHz": 0.484, "highest_NQR_line_MHz": 0.102}, "V5": {"Vzz_1e21_V_per_m2": 1.29, "asymmetry": 0.69, "Vzz_axis": "along a (towards a neighbouring V)", "isotope": "51V", "quadrupole_coupling_size_MHz": 1.62, "highest_NQR_line_MHz": 0.33}, "Ni": {"Vzz_1e21_V_per_m2": 0.29, "asymmetry": 0.83, "isotope": "61Ni", "quadrupole_coupling_size_MHz": 1.15, "highest_NQR_line_MHz": 0.636}, "Ge1": {"Vzz_1e21_V_per_m2": -0.85, "asymmetry": 0.03, "isotope": "73Ge", "quadrupole_coupling_size_MHz": 4.04, "highest_NQR_line_MHz": 0.674}, "Ge2": {"Vzz_1e21_V_per_m2": 0.29, "asymmetry": 0.05, "isotope": "73Ge", "quadrupole_coupling_size_MHz": 1.36, "highest_NQR_line_MHz": 0.227}}}, "ground_state": {"method": "r²SCAN", "program": "our DFT code", "energy_above_hull_meV_per_atom": 15, "magnetic_order": "antiferromagnetic", "kind_of_order_is_decided_in_this_method": false}, "notes_on_the_results": {"notes": ["By Löwdin's projections, V1's d orbitals hold 4.03 electrons, and dxy + dx²−y² − (dxz + dyz)/2 − dz² is +0.11, with z along the axis of Vzz; V2's d orbitals hold 4.06 electrons, and dxy + dx²−y² − (dxz + dyz)/2 − dz² is −0.16, with z along the axis of Vzz; V3's d orbitals hold 4.07 electrons, and dxy + dx²−y² − (dxz + dyz)/2 − dz² is −0.26, with z along the axis of Vzz. These counts move charge from anions to cations, so they compare only between sites with like neighbours, and to about 0.03 electron. A positive imbalance makes Vzz more positive, but uneven p orbitals, which aren't counted, often outweigh it.", "At Ni, Ge1 and Ge2, a coarser mesh of k-points may change the gradient by up to a quarter, or by 0.04 × 10²¹ V/m² where it is small.", "Where the asymmetry is near 1, Vzz's sign and axis say little.", "The remaining notes are on the crystal's structure and ground state.", "The magnetic order is undecided, since the lowest states are too close to rank with confidence. DFT often gives a metal weak moments that the real one lacks, so this one's may not be real."]}, "run_times": {"this_property": ["Our DFT code, r²SCAN single point with electric field gradients, 2 runs (32 atoms, spin-polarised): 2.0 min (140 k-points) and 2.7 min (224 k-points) on 16 vCPUs (AMD EPYC).", "Our DFT code, r²SCAN single point (32 atoms, 224 k-points, spin-polarised): 3.5 min on 16 vCPUs (AMD EPYC).", "Together these used 2.2 vCPU-hours."]}}